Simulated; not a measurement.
{"formula": "Nb4RhPt3", "space_group": "C2/m", "property": "surface energy and work function", "of": {"face": "(1 1 2)", "termination": "Nb4RhPt3, with Nb4RhPt3 at 2.31 Å beneath it as cut"}, "method": {"name": "r²SCAN on a slab", "program": "dft", "known_error": "In our r²SCAN tests, work functions were 0.2 eV too low on average and up to 0.7 (37 faces of 16 crystals), and five elements' mean surface energies within 21% of measurement; compounds' are untested."}, "notes": ["The surface stress is rough: in our test on one face of a metal, it went from 0.8 to 1.9 N/m with the mesh and the thickness.", "The cut breaks 21.6 Nb–Pt (2.82 to 2.86 Å), 7.2 Nb–Nb (2.79 to 2.83 Å), 7.2 Nb–Rh (2.82 to 2.83 Å), 3.6 Pt–Pt (2.81 Å) and 3.6 Rh–Pt (2.81 Å) bonds per nm², for the two new faces together.", "The slab is bare and stoichiometric. A learned potential (PET-OMat) chose its cut and starting positions, from which r²SCAN relaxed it. A reconstruction may have been missed, and no other thickness was tried.", "The values leave out spin–orbit coupling."], "values": {"surface_energy_J_per_m2": 2.38, "work_function_eV": 4.72, "tensile_surface_stress_averaged_over_directions_N_per_m": 2.6, "outer_atoms_move_out_from_slab_middle_A": {"Nb": -0.06, "Pt": -0.03, "Rh": -0.09}}, "structure": {"cell": {"a": 9.036, "b": 3.971, "c": 7.946, "beta": 116.09}, "sites": [["Nb", "4i", 0.2481, 0, 0.3725], ["Nb", "4i", 0.252, 0, 0.8774], ["Rh", "2a", 0, 0, 0], ["Pt", "2c", 0, 0, 0.5], ["Pt", "4i", 0.4997, 0, 0.7499]], "relaxed_in": "r²SCAN", "starting_structure": "a calculated one from the Open Quantum Materials Database", "slab": {"atoms": 40, "thickness_A": 11.5, "surface_cell": {"a": 4.94, "b": 11.24, "gamma": 90.0}}}, "ground_state": {"method": "r²SCAN", "program": "dft", "energy_above_hull_meV_per_atom": 0, "magnetic_order": "none"}, "run_times": {"this_property": ["The learned potential PET-OMat, first guess at the structure, which DFT may not use (8 atoms): 9 s on 4 vCPUs (AMD EPYC).", "The learned potential PET-OMat, screening and relaxations of candidate slabs, 3 runs (at most 112 atoms): from 33 s (1 face) to 2.9 min (16 faces) on 16 vCPUs (AMD EPYC), summing to 4.0 min.", "r²SCAN relaxation in a fixed cell, 5 runs (cell with vacuum): from 37 s (16 atoms, 100 k-points, 5 steps) to 4.7 min (48 atoms, 25 k-points, 5 steps) on 16 vCPUs, summing to 7.7 min.", "r²SCAN single point, 10 runs: from 19 s (16 atoms, 196 k-points, cell with vacuum) to 3.0 min (48 atoms, 56 k-points, cell with vacuum) on 16 vCPUs, summing to 9.5 min.", "Together these used 5.7 vCPU-hours.", "These runs were for 5 cuts of its faces together."]}}